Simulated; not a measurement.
{"formula": "Mg4Pt5Ga", "space_group": "P4/mmm", "property": "optical response and colour of a metal", "method": {"name": "r²SCAN", "program": "dft", "known_error": "In our tests on 21 metals, its reflectance near 633 nm missed the measured one by 4 percentage points in the median, but by 19 to 28 in copper, TiN and AuAl₂, and in an earlier test by 38 in VN."}, "notes": ["The spectrum is that of independent particles, without local fields or spin–orbit coupling. The free electrons' damping isn't calculated, but taken as 0.1 eV. The transitions between bands are smeared by 0.1 eV, and their lifetimes, which would smooth peaks and dips, are left out.", "A reflectance is a flat surface's at normal incidence, and the colour is that of its mirror reflection in daylight. They and ε are means over polarisations. The film is free-standing and has that mean ε, and the sunlight is AM1.5G. The sphere is far smaller than the wavelength, and a value for a range is a mean over photon energy.", "The lowest plasmon is taken as the first energy at which ε₁ rises through zero with an ε₂ under 2, or under 5 if that zero is sharp. The strongest peak of energy loss can lie far higher. Over 8 eV ε₁ often grazes zero, so the plasmon can be many eV wide, and another zero could have counted. Its energy hasn't been tested against measurement."], "values": {"unscreened_plasma_energy_of_free_electrons_eV": 6.05, "least_unscreened_plasma_energy_over_polarisations_eV": 5.88, "polarisation_of_plasmon_and_onset": "none, as they are those of the mean ε", "lowest_plasmon_eV": 15.7, "interband_onset_eV": null, "reflectance_percent": {"450 nm": 56, "550 nm": 58, "633 nm": 62, "650 nm": 62}, "permittivity_at_633_nm": {"ε1": -7.9, "ε2": 16}, "interband_ε2": {"0.5 eV": 99, "0.75 eV": 37, "1 eV": 21, "1.25 eV": 19, "1.5 eV": 19, "2 eV": 15, "3 eV": 11, "5 eV": 5.5}, "plasmonic_quality_−ε1/ε2_at_633_nm": 0.5, "colour_CIELAB": {"L*": 81, "a*": 2, "b*": 3, "C*": 3}, "sunlight_absorbed_by_an_opaque_piece_percent": 33, "daylight_through_a_10_nm_film_percent": 29, "width_of_hyperbolic_range_eV": 0.0, "absorption_of_a_small_sphere_in_water_um2_per_um3": {"400 to 700 nm": 19, "700 to 1350 nm": 5.2}, "mean_interband_ε2_from_800_to_2500_nm": 33}, "structure": {"cell": {"a": 2.957, "c": 17.548}, "sites": [["Mg", "2g", 0, 0, 0.1002], ["Mg", "2g", 0, 0, 0.3008], ["Pt", "1c", 0.5, 0.5, 0], ["Pt", "2h", 0.5, 0.5, 0.2007], ["Pt", "2h", 0.5, 0.5, 0.4089], ["Ga", "1b", 0, 0, 0.5]], "relaxed_in": "r²SCAN", "starting_structure": "a calculated one from the Alexandria database"}, "ground_state": {"method": "r²SCAN", "program": "dft", "energy_above_hull_meV_per_atom": 30, "magnetic_order": "none"}, "notes_on_the_results": {"notes": ["The free electrons' plasma energy is 6.05 eV (6.1 across c and 5.9 along c). The mean ε₁ first rises through zero at 6.95 eV, but with an ε₂ of 4.0 that is too damped to count as a plasmon. With such a loss a zero counts only if its width is under a fifth of its energy, and this one's width is more than that energy. The lowest zero that is sharp, or has little loss, is the plasmon at 15.70 eV.", "The mean ε₂ of the transitions between bands is already over 1 at 0.3 eV, the lowest energy that is looked at, so no onset is given. A clear window, in which it stays under 1 just above the plasmon, is looked for only where the plasmon lies under 5 eV.", "At 633 nm, by axis, ε is −5.2 + 16i across c and −13 + 16i along c. Depending on the polarisation, it reflects 57% across c and 70% along c, a contrast of 13 points.", "The absorption of a small sphere of it in water has no strong, clear peak between 0.5 and 5 eV, but rises to 76 μm² per μm³ by 5 eV. The sphere's plasmon needs ε₁ near −3.5 and a small ε₂.", "From 6.61 eV to 7.05 eV, ε₁ is negative for one polarisation and positive for another, and that is the widest of several such stretches. But to count as hyperbolic it has to be larger in size than ε₂ in both, and no such range is 0.05 eV wide. Within that stretch it comes nearest at 6.82 eV, where ε is −0.24 + 4.1i across c and 0.22 + 3.9i along c."]}, "run_times": {"this_property": ["r²SCAN single point with independent-particle optics (10 atoms, 484 k-points, 242-point k-mesh for the optics, 146 bands, k·p interpolation between the k-points): 99 s on 4 vCPUs (AMD EPYC)."]}}